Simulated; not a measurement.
{"formula": "BiMgIrO6", "space_group": "P-31c", "property": "orbital make-up of the electronic states", "method": {"name": "r²SCAN, with Löwdin's projections of the states", "program": "our DFT code", "known_error": "In our tests on 61 crystals, our DFT code and VASP agreed within 0.05 eV on a centre and 1 point on a share nine times in ten, but another choice of orbitals often changes a share by 10 to 60% of itself, and typically moves a centre by 0.1 eV, or by 0.3 for an early metal's d and 0.7 for a metal's p."}, "notes": ["Our DFT code projects the states on free atoms' orbitals, made orthogonal by Löwdin's method, and our own script averages over energy, so counts and shares are approximate.", "A shell's centre is the mean energy of the middle 80% of its filled states, over all its element's atoms, and its marks are the means around their 10% and 90% points. Its count includes its share of the bonds, so a formally empty shell has one too.", "What a shell has below the lowest energy that is counted, as in the 2s bands of N, O and F, is left out, so its count can be short.", "Energies are from the valence-band top, and states are counted down to −12 eV, or −17 for Bi 6s. A shell may have gaps between its marks, so its centre is a mean and needn't be a level. Weight in a distant band can pull a mark far out, and the centre too.", "The shares of the highest filled and the lowest empty state are means over any states that are degenerate with them. Those within 0.3 eV can differ, since a flatter band nearby can outweigh that state.", "The rest of the states lies in shells that aren't named, such as most elements' outer s, or in no orbital, as between the atoms. Most metals' empty p shells aren't projected on, so their neighbours' counts and shares take in part of that weight.", "These states are calculated without spin–orbit coupling, which would split Bi 6p and Ir 5d, and could mix or swap the make-up of the band edges.", "The remaining notes are on the crystal's structure and ground state.", "The ground state's two gaps alone don't show whether spin–orbit coupling has inverted the bands.", "With spin–orbit coupling a gap in r²SCAN is usually too narrow, unless the bands are inverted, so it needn't be nearer the real one than the gap without.", "The magnetic orders were compared without spin–orbit coupling, which is strong on Ir, and can change which is lowest.", "r²SCAN can choose the wrong magnetic order, or give one to a crystal that really has none."], "caution": "The crystal's structure or ground state is in some doubt; see the notes after the results.", "structure": {"cell": {"a": 5.364, "c": 8.656}, "sites": [["Bi", "2c", "1/3", "2/3", 0.25], ["Mg", "2b", 0, 0, 0], ["Ir", "2d", "2/3", "1/3", 0.25], ["O", "12i", 0.0348, 0.3609, 0.6282]], "relaxed_in": "r²SCAN", "starting_structure": "a calculated one from the Alexandria database"}, "values": {"filled_shells": {"Bi 6s": {"electrons_per_atom": 1.3, "centre_eV": -8.88, "lower_mark_eV": -10.0, "upper_mark_eV": -1.9}, "Bi 6p": {"electrons_per_atom": 1.1, "centre_eV": -4.86, "lower_mark_eV": -6.8, "upper_mark_eV": -2.2}, "Ir 5d": {"electrons_per_atom": 6.2, "centre_eV": -4.64, "lower_mark_eV": -6.9, "upper_mark_eV": -0.4}, "O 2p": {"electrons_per_atom": 4.9, "centre_eV": -3.32, "lower_mark_eV": -6.4, "upper_mark_eV": -1.0}}, "shares_within_0.3_eV_of_the_valence_band_top_percent": {"O 2p": 61, "Ir 5d": 33, "Bi 6s": 2, "Bi 6p": 1, "the rest": 2}, "shares_within_0.3_eV_of_the_conduction_band_bottom_percent": {"Ir 5d": 51, "O 2p": 44, "Bi 6p": 2, "the rest": 3}, "shares_of_the_highest_filled_state_percent": {"O 2p": 66, "Ir 5d": 29, "Bi 6s": 2, "Bi 6p": 1, "the rest": 2}, "shares_of_the_lowest_empty_state_percent": {"Ir 5d": 55, "O 2p": 38, "Bi 6p": 3, "the rest": 4}}, "ground_state": {"method": "r²SCAN", "program": "our DFT code", "energy_above_hull_meV_per_atom": 67, "magnetic_order": "antiferromagnetic"}, "notes_on_the_results": {"notes": ["The remaining notes are on the crystal's structure and ground state.", "Without a U, the gap in r²SCAN of a compound with moments on an open d shell can be several times too narrow."]}, "run_times": {"this_property": ["Our DFT code, r²SCAN single point with density of states (18 atoms, 196 k-points, 1,008-point k-mesh for the density of states, spin-polarised): 80 s on 16 vCPUs (AMD EPYC)."]}}